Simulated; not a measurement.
{"formula": "Sr3Cu2Ga4", "space_group": "C2/m", "property": "relaxed structure and formation energy", "method": {"name": "r²SCAN", "program": "dft", "known_error": "On alloys and other crystals with few anions or none in our tests, it missed measured formation enthalpies by 0.05 eV per atom and volumes by 1.5% on average. Its competing phases and elements may have used any of our builds. Put on one zero, their energies agreed within 0.13 meV per atom in nine of ten, but about one magnetic run in fifty ended in another state."}, "notes": ["A learned potential took the relaxation's first steps, and DFT finished it. No distortion of lower symmetry was looked for, except any that an order of spins or orbitals brings, so the crystal may be unstable against one.", "The hull is built from a list of measured and predicted phases of these elements, in the same method. Most of those were relaxed by a learned potential and then loosely by DFT, which in a few left the potential's cell as it was.", "In our tests the cohesive energies of 22 transition metals missed by 0.4 eV per atom on average, and a compound carries its elements' errors in proportion.", "The states at the Fermi level are averaged over about 0.1 eV.", "A label such as Sr1 counts that element's sites, in the structure's order.", "The formation energy is relative to fcc Sr (ferromagnetic in r²SCAN, unlike the real metal; the moments lower that metal by about 8 meV per Sr atom), fcc Cu and α-Ga."], "values": {"formation_energy_eV_per_atom": -0.382, "energy_above_hull_meV_per_atom": 54, "cohesive_energy_eV_per_atom": 3.11, "band_gap_eV": 0.0, "states_at_fermi_level_per_eV_per_atom": 0.47, "unenhanced_sommerfeld_coefficient_mJ_per_K2_per_mol_of_atoms": 1.1, "density_g_per_cm3": 5.19, "volume_Å3_per_atom": 23.76, "magnetic_order": "none", "dimensions_of_bonding": 3, "is_polar": false, "nearest_neighbours_Å": {"Cu–Ga": 2.45, "Sr–Ga": 3.27}, "neighbours": {"Sr1": "8 Ga (4 at 3.29, 2 at 3.36 and 2 at 3.75 Å), 4 Cu at 3.62 Å and 4 Sr at 4.03 Å", "Sr2": "8 Ga at 3.27 to 3.51 Å, 3 Cu (2 at 3.27 and 1 at 3.28 Å) and 3 Sr (1 at 3.48 and 2 at 4.03 Å) [1 more Cu at 3.94 Å]", "Cu": "4 Ga (1 at 2.45, 2 at 2.48 and 1 at 2.53 Å) and 5 Sr (2 at 3.27, 1 at 3.28 and 2 at 3.62 Å)", "Ga1": "3 Cu (2 at 2.48 and 1 at 2.53 Å), 2 Ga at 3.02 Å and 6 Sr at 3.33 to 3.75 Å", "Ga2": "1 Cu at 2.45 Å, 2 Ga at 2.56 Å and 6 Sr at 3.27 to 3.36 Å"}, "shortest_distances_of_other_pairs_Å": {"Cu–Cu": 4.0}, "lowest_mixture_of_other_formulas": [{"formula": "SrCu2Ga", "space_group": "R-3m", "share_of_atoms": 0.444, "formation_energy_eV_per_atom": -0.279, "structure_is_from": "the Materials Project"}, {"formula": "SrGa2", "space_group": "P6/mmm", "share_of_atoms": 0.37, "formation_energy_eV_per_atom": -0.602, "structure_is_from": "the Materials Project"}, {"formula": "Sr8Ga7", "space_group": "P2_13", "share_of_atoms": 0.185, "formation_energy_eV_per_atom": -0.481, "structure_is_from": "the Materials Project"}], "energy_above_that_mixture_meV_per_atom": 54}, "structure": {"cell": {"a": 11.516, "b": 4.275, "c": 9.202, "beta": 109.27}, "sites": [["Sr", "2a", 0, 0, 0], ["Sr", "4i", 0.4, 0, 0.3111], ["Cu", "4i", 0.3159, 0, 0.6933], ["Ga", "4i", 0.1556, 0, 0.4284], ["Ga", "4i", 0.2712, 0, 0.9361]], "relaxed_in": "r²SCAN", "before_relaxation": {"source": "a calculated one from the Alexandria database", "space_group": "C2/m", "cell": {"a": 11.598, "b": 4.313, "c": 9.299, "beta": 109.15}, "sites": [["Sr", "2a", 0, 0, 0], ["Sr", "4i", 0.3967, 0, 0.3097], ["Cu", "4i", 0.3184, 0, 0.6932], ["Ga", "4i", 0.1498, 0, 0.4278], ["Ga", "4i", 0.2721, 0, 0.9362]]}}, "notes_on_the_results": {"notes": ["Another structure of this formula, one from Alexandria in space group C2/m too, is level with the crystal, and its volume is about 3% larger.", "No moments survive from a start with parallel spins."]}, "run_times": {"relaxation_and_ground_state": ["The learned potential PET-MAD, first guess at the structure, which DFT may not use (9 atoms): 13 s on 4 vCPUs (AMD EPYC).", "r²SCAN single point, 2 runs (9 atoms): 13 s (180 k-points, light settings) and 14 s (48 k-points, spin-polarised) on 4 vCPUs (Intel Xeon).", "r²SCAN single point, 2 runs (9 atoms): 6 s (180 k-points, spin-polarised, light settings) and 11 s (480 k-points) on 16 vCPUs (AMD EPYC).", "r²SCAN relaxation, 2 runs (9 atoms): 9 s (200 k-points, 6 steps) and 30 s (480 k-points, 3 steps) on 16 vCPUs.", "r²SCAN single point with band energies (9 atoms, 240 k-points, bands at 264 k-points): 14 s on 16 vCPUs (AMD EPYC).", "Together these used 21 vCPU-minutes."]}}